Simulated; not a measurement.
{"formula": "SeO2", "space_group": "P4_2/mbc", "property": "pair of antisites", "of": {"defect": "O and Se on each other's sites", "ends_as": "another defect, in which an exchanged atom lies far from the site that it was given", "charge": 0}, "method": {"name": "r²SCAN+rVV10 supercell, relaxed in a fixed cell", "program": "dft", "known_error": "It wasn't checked against measurement; in seven tests a larger cell changed it by up to 0.34 eV, and may change it by more where the two atoms aren't neighbours or leave their sites."}, "notes": ["Two nearby atoms of unlike elements, from among O and Se, were exchanged in a supercell of 96 atoms that repeats every 11.7 Å, and all atoms were relaxed in the fixed cell.", "Only the neutral defect was calculated, though in a crystal with a gap a charged one may cost less.", "An element's sites are numbered in the order in which the structure lists them.", "The remaining notes are on the crystal's structure and ground state.", "The gap in r²SCAN+rVV10 is typically 20 to 30% too narrow, by our tests."], "structure": {"cell": {"a": 8.283, "c": 5.065}, "sites": [["Se", "8h", 0.1352, 0.207, 0], ["O", "8g", 0.3622, 0.8622, 0.25], ["O", "8h", 0.0586, 0.8278, 0]], "relaxed_in": "r²SCAN+rVV10", "starting_structure": "a calculated one from the Materials Project"}, "values": {"energy_to_exchange_two_nearby_atoms_eV": 4.15}, "ground_state": {"method": "r²SCAN+rVV10", "program": "dft", "energy_above_hull_meV_per_atom": 0, "magnetic_order": "none"}, "notes_on_the_results": {"notes": ["The cheapest pair that stays exchanged is O1–Se (1.80 Å), whose exchange takes 4.15 eV.", "The exchanged Se ends 0.9 Å and the exchanged O ends 0.9 Å from the site that it was given, so the energy is that of what the swap turns into, and not of a plain pair of antisites. The distances that shorten by 0.4 Å or more, to under 3.6 Å, are 1 O–Se from 2.53 to 1.74 Å, 1 O–Se from 2.83 to 2.41 Å, 1 Se–Se from 4.01 to 3.39 Å, 1 O–Se from 3.85 to 3.22 Å, 1 O–Se from 4.10 to 3.36 Å, 1 O–Se from 3.85 to 3.44 Å and 4 more, which may include new bonds. Besides, 1 O and 1 Se move by 0.9 Å.", "The crystal's gap in r²SCAN+rVV10 is 4.03 eV, and the swap leaves 2.0 electrons in it, about 0.5 eV above the valence band, and 2.0 empty states in it, about 2.5 eV above the valence band, and 2.0 empty states in it, about 3.3 eV above the valence band. Further filled levels lie up to about 0.2 eV above the valence band.", "A learned potential (PET-OMat) finds the crystal itself ready to distort, which may be its own error, so DFT started from the undistorted crystal. Other minima weren't looked for, and one may be lower. Also relaxed: O2–Se (2.73 Å), 2.11 eV higher. O2–Se (1.63 Å) and O2–Se (2.83 Å) don't count, since on relaxing one of the two atoms goes back to its own site. The relaxation kept any symmetry that the pair has, which may be all that stops its atoms from going back.", "The remaining notes are on the crystal's structure and ground state.", "The crystal's relaxation began in space group Pbam with 24 atoms in the primitive cell, and ended within 0.03 Å of the higher symmetry of space group P4_2/mbc."]}, "run_times": {"this_property": ["The learned potential PET-OMat, relaxations of a supercell with an antisite pair, 2 runs (96 atoms, 2 defect positions): 2.1 to 2.4 min each on 16 vCPUs (AMD EPYC).", "r²SCAN+rVV10 relaxation in a fixed cell, 7 runs (96 atoms, 9 k-points): from 73 s (6 steps) to 8.1 min (spin-polarised, 25 steps) on 16 vCPUs (AMD EPYC), summing to 30 min.", "r²SCAN+rVV10 single point, 10 runs (96 atoms): from 55 s (16 k-points) to 1.8 min (9 k-points, spin-polarised) on 16 vCPUs (AMD EPYC), summing to 14 min.", "r²SCAN+rVV10 single point, 2 runs (24 atoms): 9 s (36 k-points) and 12 s (64 k-points) on 4 vCPUs (AMD EPYC).", "Together these used 13 vCPU-hours.", "Its runs, timed or not, include those on the perfect crystal."]}}